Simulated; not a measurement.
{"formula": "CoCO3", "space_group": "R-3c", "property": "the elastic constants, and the bulk, shear and Young's moduli", "method": {"name": "small strains, starting from the crystal as relaxed in r²SCAN+U (U = 2.3 eV on Co)", "program": "our DFT code", "run_in": "r²SCAN+U", "as_run": ["Our DFT code strained the relaxed crystal, in r²SCAN+U."], "by_quantity": ["bulk modulus: r²SCAN+U, Hill's mean"], "in_general": "The cell is strained slightly along each independent direction, its atoms are relaxed, and the elastic constants are read from the stresses, in the ground state's own method and magnetic order. The moduli are Hill's means for a dense polycrystal at 0 K. They say how a perfect crystal gives at first, and nothing of when it yields or breaks. Our DFT code, VASP or ABINIT gives the forces and stresses, and our own scripts fit the constants to them. Outside our DFT code they also relax the atoms, and they correct VASP's stress for its cutoff."}, "notes": ["Our DFT code strained the relaxed crystal, in r²SCAN+U."], "values": {"bulk_modulus_in_GPa": 134, "shear_modulus_in_GPa": 62, "Young's_modulus_in_GPa": 160}, "structure": {"cell": {"a": 4.673, "c": 14.861}, "sites": [["Co", "6b", 0, 0, 0], ["C", "6a", 0, 0, 0.25], ["O", "18e", 0.275, 0, 0.25]], "relaxed_in": "r²SCAN+U (U = 2.3 eV on Co)", "starting_structure": "a measured one from the Crystallography Open Database"}, "notes_on_the_results": {"notes": ["Elastic constants in GPa (atoms relaxed under strains of about 1%, x along a and y in the plane of a and b): C₁₁ = 267, C₁₂ = 113, C₁₃ = 83.9, C₃₃ = 160, C₄₄ = 54.5, C₁₄ = 17.6.", "A polycrystal, by Hill's mean: bulk modulus 134 GPa, shear modulus 61.5 GPa, Young's modulus 160 GPa, Poisson's ratio 0.30."]}, "run_times": {"this_calculation": ["Our DFT code, r²SCAN+U relaxation in a fixed cell for the elastic constants, 5 runs (10 atoms, 200 k-points, spin-polarised): from 9 s (2 steps) to 78 s (6 steps) on 16 vCPUs (AMD EPYC), summing to 4.2 min."]}}